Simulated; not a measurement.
{"formula": "Fe11Si5", "space_group": "Pm-3m", "property": "orbital make-up of the electronic states", "method": {"name": "r²SCAN, with Löwdin's projections of the states", "program": "our DFT code", "known_error": "In our tests on 61 crystals, our DFT code and VASP agreed within 0.05 eV on a centre and 1 point on a share nine times in ten, but another choice of orbitals often changes a share by 10 to 60% of itself, and typically moves a centre by 0.1 eV, or by 0.3 for an early metal's d and 0.7 for a metal's p."}, "notes": ["Our DFT code projects the states on free atoms' orbitals, made orthogonal by Löwdin's method, and our own script averages over energy, so counts and shares are approximate.", "A shell's centre is the mean energy of the middle 80% of its filled states, over all its element's atoms, and its marks are the means around their 10% and 90% points. Its count includes its share of the bonds, so a formally empty shell has one too.", "Energies are from the Fermi level, and states are counted down to −12 eV, or −17 for Si 3p. A shell may have gaps between its marks, so its centre is a mean and needn't be a level. Weight in a distant band can pull a mark far out, and the centre too.", "Densities of states are of both spins, and are converged to about 5%, except beside narrow peaks and in dips. Those at the Fermi level are averaged over about 0.1 eV, so beside a steep edge they take in its tail.", "The rest of the states lies in shells that aren't named, such as most elements' outer s, or in no orbital, as between the atoms. Most metals' empty p shells aren't projected on, so their neighbours' counts and shares take in part of that weight.", "The remaining notes are on the crystal's structure and ground state.", "r²SCAN puts the magnetic metals Cr, Fe and Co too low in energy beside many of their compounds, so one that has been made can seem unstable, most of all where that element is among its competing phases.", "r²SCAN can give a metal moments that are too large, or that the real one lacks, and can choose the wrong order."], "caution": "The crystal's structure or ground state is in some doubt; see the notes after the results.", "values": {"filled_shells": {"Fe 3d": {"electrons_per_atom": 7.0, "centre_eV": -2.27, "lower_mark_eV": -4.9, "upper_mark_eV": -0.5}, "Si 3p": {"electrons_per_atom": 3.0, "centre_eV": -4.97, "lower_mark_eV": -8.1, "upper_mark_eV": -2.2}}, "states_at_the_fermi_level_per_eV_per_atom": 0.53, "mean_states_per_eV_per_atom_in_ranges_from_the_fermi_level": {"−1.5 to 0 eV": 1.11, "−0.3 to 0 eV": 0.7, "0 to 0.3 eV": 0.59, "0 to 1.5 eV": 0.45}, "shares_at_the_fermi_level_percent": {"Fe 3d": 88, "Si 3p": 5, "the rest": 6}, "states_at_the_fermi_level_per_eV_per_atom_of_its_element": {"Fe 3d": 0.68, "Si 3p": 0.092}}, "structure": {"cell": {"a": 5.536}, "sites": [["Fe", "3c", 0, 0.5, 0.5], ["Fe", "8g", 0.2471, 0.2471, 0.2471], ["Si", "1a", 0, 0, 0], ["Si", "1b", 0.5, 0.5, 0.5], ["Si", "3d", 0.5, 0, 0]], "relaxed_in": "r²SCAN", "starting_structure": "a calculated one from the Materials Project"}, "ground_state": {"method": "r²SCAN", "program": "our DFT code", "energy_above_hull_meV_per_atom": 64, "magnetic_order": "ferromagnetic", "kind_of_order_is_decided_in_this_method": false}, "notes_on_the_results": {"notes": ["Within 1.5 eV of the Fermi level the density of states, per eV and atom and averaged over about 0.1 eV, is highest (1.61) at −0.45 eV. It stays above half of that from −2.48 to −0.23 eV. Within 1.5 eV of the Fermi level it is lowest (0.22) at +1.00 eV.", "The remaining notes are on the crystal's structure and ground state.", "The magnetic order is undecided, since the lowest states are too close to rank with confidence."]}, "run_times": {"this_property": ["Our DFT code, r²SCAN single point with density of states (16 atoms, 7×7×7 k-mesh, 12×12×12 k-mesh for the density of states, spin-polarised): 19 s on 16 vCPUs (AMD EPYC)."]}}